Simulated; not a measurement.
{"material": "amorphous Hf₆₂Ti₃₈ oxide", "nominal_atomic_percent": {"Hf": 20.67, "O": 66.67, "Ti": 12.67}, "how_its_cells_were_made": "The learned potential PET-MAD-S 1.6 cooled 6 melts of about 102 atoms (starting temperature 4000 to 4500 K) at 87 to 98 K/ps, with its pressure corrected to DFT's, to 45% of their starting temperature, and then to 300 K in a few ps. VASP, in r²SCAN+rVV10 without spin, then relaxed each glass's atoms and volume at 0 K. Springs kept the hot anions from pairing. So fast a quench leaves more disorder than a real glass has, and the composition may really crystallise or unmix.", "cell": "Number 5 of 6. One cell's values scatter about the glass's.", "atoms_in_the_cell": {"Hf": 21, "O": 66, "Ti": 12}, "structure": {"method": "A learned potential's quench, last relaxed in r²SCAN+rVV10 by our DFT code.", "cubic_cell_side_angstrom": 10.491, "positions_angstrom": {"Hf": [[2.14, 5.52, 2.8], [2.19, 8.19, 0.48], [1.13, 0.09, 6.15], [3.32, 9.61, 3.97], [7.79, 5.97, 4.22], [0.64, 0.14, 9.53], [0.11, 5.79, 5.86], [10.4, 8.63, 2.82], [5.42, 0.52, 1.49], [9.66, 5.82, 1.06], [3.33, 2.33, 3.64], [4.09, 3.59, 8.23], [7.25, 3.49, 1.9], [5.79, 0.48, 6.33], [8.81, 1.0, 7.42], [6.29, 9.0, 9.15], [0.5, 2.8, 1.5], [10.14, 2.96, 4.4], [1.16, 3.32, 8.74], [3.64, 0.41, 9.0], [8.9, 8.74, 5.53]], "O": [[4.71, 9.79, 7.66], [0.36, 4.65, 2.45], [10.28, 10.04, 1.37], [4.83, 5.61, 8.62], [10.42, 4.08, 10.35], [9.14, 4.59, 5.07], [2.35, 4.55, 7.41], [3.52, 4.44, 4.06], [5.48, 5.04, 1.16], [7.88, 4.59, 0.1], [2.59, 0.87, 4.97], [5.17, 9.58, 4.92], [8.27, 5.26, 2.37], [2.91, 4.04, 9.88], [3.11, 7.8, 9.21], [9.03, 7.72, 1.36], [1.84, 6.3, 4.66], [5.15, 2.67, 2.22], [1.12, 7.15, 7.32], [3.85, 6.72, 6.42], [0.29, 1.54, 7.94], [7.09, 9.69, 0.7], [6.02, 7.26, 10.45], [8.25, 2.7, 8.66], [8.47, 9.17, 3.51], [6.95, 1.82, 0.6], [0.88, 6.9, 1.59], [2.71, 2.08, 8.15], [7.17, 7.78, 5.07], [9.13, 2.66, 2.42], [4.9, 9.91, 10.27], [7.0, 0.35, 8.39], [3.68, 0.65, 2.65], [4.95, 2.0, 5.04], [2.0, 9.99, 7.97], [3.4, 6.67, 1.63], [10.21, 4.41, 7.63], [0.47, 8.52, 9.78], [9.94, 1.44, 5.64], [9.69, 6.98, 4.3], [5.16, 1.82, 8.0], [2.01, 8.85, 2.65], [1.18, 2.15, 3.29], [8.3, 8.46, 9.19], [5.61, 3.58, 9.68], [1.16, 1.89, 10.37], [7.66, 10.25, 6.06], [7.31, 5.37, 8.26], [6.24, 7.75, 7.6], [9.17, 7.05, 6.81], [1.15, 4.01, 5.27], [0.19, 9.48, 4.7], [4.9, 8.86, 2.36], [9.63, 6.26, 9.48], [2.38, 10.11, 0.06], [4.62, 4.19, 6.38], [6.88, 3.83, 3.82], [9.92, 9.62, 7.26], [6.62, 5.31, 5.75], [6.54, 0.28, 3.11], [2.5, 8.98, 5.75], [2.63, 3.6, 1.89], [9.18, 0.32, 9.61], [6.4, 6.96, 2.96], [7.22, 2.24, 6.32], [4.18, 1.76, 0.07]], "Ti": [[4.15, 3.46, 0.74], [5.23, 7.08, 1.63], [9.84, 7.74, 8.41], [2.98, 5.08, 5.76], [2.72, 8.02, 7.41], [8.83, 4.6, 8.84], [5.65, 6.24, 7.03], [6.69, 2.01, 9.3], [6.55, 9.01, 3.61], [6.18, 3.39, 5.42], [8.79, 9.36, 0.37], [6.22, 5.44, 9.86]]}}, "density": {"method": "The volume that VASP's r²SCAN+rVV10 gave after the learned potential's quench.", "known_error": "It was 4% from the measured density (root mean square) in 45 oxide glasses and dense films.", "g_per_cm3": 7.74}, "thermal_conductivity": {"method": "Calculated by the harmonic theory of Allen and Feldman, in r²SCAN+rVV10 without spin, by our plane-wave PAW DFT code. That relaxed the cell's atoms again at its volume, to 0.003 eV/Å, and found its force constants by perturbation theory, at 500 eV and Γ. They were interpolated to 4×4×4 wavevectors, with the long-ranged forces of the Born charges. A mode's diffusivity sums its couplings to the others by the heat flux, and we gave that sum's delta function a Gaussian's standard deviation of 1.2 meV, which is four spacings of the lower half of the modes. The modes have Bose–Einstein statistics, and the structure is frozen at every temperature. Anharmonicity, the long free paths of sound waves, any electrons' heat and a film's interfaces are left out.", "known_error": "It usually reads low, and it failed its check on films. For about 55 bulk oxide glasses at room temperature, it gave a median 0.8 of the measured value, and 0.65 to 1.1 for eight in ten. About a quarter of those were measured as diffusivities, which we multiplied by our own heat capacities. For 19 oxide and nitride films the median was 0.8 too, but that range was 0.5 to 1.6, and it predicted the changes between one laboratory's films no better than assuming none. In–Zn and In–Ga–Zn oxides read 0.45 to 0.75, and no oxide of Hf or Zr could be checked. Other temperatures are nearly unchecked, and the cold values can be much lower still, as Si₃N₄'s was at 100 K.", "at_300_k_w_per_m_k": 0.869, "along_x_y_and_z_at_300_k_w_per_m_k": [0.908, 0.792, 0.906], "by_temperature_w_per_m_k": {"100 K": 0.379, "150 K": 0.554, "200 K": 0.693, "250 K": 0.795, "300 K": 0.869, "400 K": 0.962, "500 K": 1.01, "600 K": 1.05}}, "dielectric_response": {"method": "Perturbation theory in r²SCAN+rVV10 by our DFT code, on a shifted 2×2×2 mesh, with the ions' part from the harmonic modes at Γ. One soft mode can dominate that part in a cell.", "known_error": "These weren't themselves checked against measurements. In 356 oxide cells both constants were a median 2% above those of a method in VASP, whose static constant erred by about 25% against measured oxides. That one was 1.6 to 1.8 times too high for five of nine films with much La or Zr, and only 0.4 to 0.6 of the four highest measured constants, those of Nb₂O₅, SrTa₂O₆, LaLuO₃ and a bismuth borate.", "electronic_dielectric_constant": 4.86, "static_dielectric_constant": 21.8, "mean_born_charges_e": {"Hf": 5.16, "O": -2.53, "Ti": 4.89}}, "run_times": ["r²SCAN+rVV10 relaxation, perturbation theory with a field and Allen–Feldman sums in our DFT code (99 atoms): 896 s on 16 vCPUs (AMD EPYC)."]}